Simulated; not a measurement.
{"formula": "MnInO3", "space_group": "P6_3/mmc", "property": "altermagnetism and spin splitting", "method": {"name": "r²SCAN+U (U = 1.7 eV on Mn)", "program": "dft", "known_error": "Its classing of a given order agreed with a second analysis for all 137 antiferromagnets in our tests, so it is as sure as the calculated order and structure."}, "notes": ["These values belong to the calculated collinear order, which may well not be the real one, and another order would have others.", "The remaining notes are on the crystal's structure and ground state.", "Another structure of this formula, one from the Materials Project in space group P6_3cm, lies 6 meV per atom below the crystal.", "A real form can lie above another if it is made at high pressure or temperature. DFT can also misrank two forms, as r²SCAN puts rutile above anatase, and hcp Co above bcc.", "In our tests on oxides, the gap in r²SCAN with a U missed measured ones by 0.5 eV on average, and was about as often too wide as too narrow.", "r²SCAN+U can choose the wrong magnetic order, or give one to a crystal that really has none."], "caution": "The crystal's structure or ground state is in some doubt; see the notes after the results.", "structure": {"cell": {"a": 3.403, "c": 11.6}, "sites": [["Mn", "2c", "1/3", "2/3", 0.25], ["In", "2a", 0, 0, 0], ["O", "2b", 0, 0, 0.25], ["O", "4f", "1/3", "2/3", 0.0852]], "relaxed_in": "r²SCAN+U (U = 1.7 eV on Mn)", "starting_structure": "a calculated one from the Materials Project"}, "values": {"is_altermagnet": false, "largest_spin_moment_within_a_sphere_μB": 3.25}, "measured": ["Measured on InMnO3 (hexagonal manganite, P63cm): ordered moment 3.25 μB (for Mn, 1.5 K, neutron powder diffraction).", "Measured on InMnO3 (P63cm): ordered moment 3.25 μB (for Mn, at 1.5 K, by neutron diffraction, on a powder)."], "ground_state": {"method": "r²SCAN+U", "program": "dft", "energy_above_hull_meV_per_atom": 7, "magnetic_order": "antiferromagnetic", "kind_of_order_is_decided_in_this_method": false}, "notes_on_the_results": {"notes": ["In the calculated order, spins are opposed in 2/3 of the Mn–Mn pairs at 3.40 Å. The real crystal's pattern can be another.", "It isn't an altermagnet, since a translation takes one spin's atoms to the other's, which makes the two spins' bands the same at every k-point. None of the orders that were searched is one.", "The remaining notes are on the crystal's structure and ground state.", "The magnetic order is undecided, since the states that were compared may fill their orbitals differently.", "In rougher runs, whose k-points may differ, another magnetic order has nearly the lowest one's energy, and a gap in r²SCAN+U that is about 0.4 eV wider.", "In its magnetic order, a distortion strains the crystal by up to 0.6% and shifts atoms by up to 0.01 Å, which is averaged out in the structure that is given."]}}